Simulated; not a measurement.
{"formula": "HfNiIrPt", "space_group": "Pmmm", "property": "magnetic ground state among collinear orders", "method": {"name": "r²SCAN", "program": "dft", "known_error": "On metals of V to Ni other than oxides and halides in our tests, it told rightly whether a magnet has a net moment or is an antiferromagnet in 82 of 96, made strong magnets' net moments 14% too large on average, and gave moments to 13 of 22 that have no magnetic order. Its competing phases and elements may have used any of our builds. Put on one zero, their energies agreed within 0.13 meV per atom in nine of ten, but about one magnetic run in fifty ended in another state."}, "notes": ["The moments are spins alone, and a site's is that within a sphere whose radius is about 0.4 of its atom's shortest bond.", "The values with spin–orbit coupling rest on a further run, with no atom moved and the spins started along c. All the others leave it out.", "Moments that are too large can reverse the polarisation's sign, as they do in iron.", "In our tests r²SCAN made most magnetic metals' net moments too large, a few by over half. A weak moment can be several times too large, and even a large one may not be real."], "caution": "Some of these results are doubtful; see the notes after them.", "structure": {"cell": {"a": 3.811, "b": 3.881, "c": 4.004}, "sites": [["Hf", "1a", 0, 0, 0], ["Ni", "1g", 0, 0.5, 0.5], ["Ir", "1f", 0.5, 0.5, 0], ["Pt", "1d", 0.5, 0, 0.5]], "relaxed_in": "r²SCAN", "starting_structure": "a calculated one from the Alexandria database"}, "values": {"magnetic_order": "ferromagnetic", "kind_of_order_is_decided_in_this_method": true, "net_moment_μB_per_formula_unit": 0.67, "magnetisation_T": 0.13, "site_moments_μB": {"Hf": -0.05, "Ni": 0.55, "Ir": 0.18, "Pt": 0.11}, "spin_polarisation_at_fermi_level_percent": -59, "with_spin_orbit": {"sizes_of_spin_moments_μB": {"Ni": 0.54, "Ir": 0.17}, "net_spin_moment_μB_per_formula_unit": 0.65}, "without_it_on_the_same_k_points": {"sizes_of_spin_moments_μB": {"Ni": 0.55, "Ir": 0.17}, "net_spin_moment_μB_per_formula_unit": 0.65}, "list_of_orders": [{"order": "parallel spins", "energy_meV_per_magnetic_atom": 0}, {"order": "spins opposed in half of the Ni–Ni pairs at 3.82 Å, none at 3.88 Å and none at 4.00 Å", "energy_meV_per_magnetic_atom": 18.4}, {"order": "spins opposed in all of the Ni–Ni pairs at 3.82 Å, all at 3.88 Å and all at 4.00 Å", "energy_meV_per_magnetic_atom": 26}, {"order": "spins opposed in all of the Ni–Ni pairs at 3.82 Å, none at 3.88 Å and none at 4.00 Å (0.4 μB on Ni)", "energy_meV_per_magnetic_atom": 35}]}, "ground_state": {"method": "r²SCAN", "program": "dft", "energy_above_hull_meV_per_atom": 5}, "notes_on_the_results": {"notes": ["By their coarse meshes of k-points, the list's energies can be several meV off.", "The polarisation is averaged over about 0.1 eV, and is negative since it favours the minority spin.", "This is the lowest state found from ten collinear starts. The list's distances and energies, per Ni, are from rougher runs with fewer k-points, on the structure relaxed from parallel spins. With the two compared states relaxed and with the full k-points, the best other state of short period (spins opposed in all of the pairs at 3.82 Å, all at 3.88 Å and all at 4.00 Å) lies 27 meV per Ni higher. An order that turns over less often, as with two layers up and two down, or unevenly, as with one spin in four, lies closer to parallel spins, at +18.4 meV per Ni in the rougher runs, but isn't counted as the best other state. The list leaves out further states, from +39 up."]}}